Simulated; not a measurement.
{"formula": "Ca2ZnO3", "space_group": "Cmc2_1", "property": "point defect", "of": {"defect": "Ca on Zn's site"}, "method": {"name": "HSE06 supercell at one k-point, with the atoms held where r²SCAN left them after a search in PBEsol, and corrected for its size", "program": "VASP 6.6.1, with our DFT code for the band gap and the permittivities, and pydefect 0.10.1 for the correction"}, "notes": ["Charges from +2 to −2 were calculated, in a supercell of 72 atoms whose images lie 9.7 Å apart. There, at one mean-value k-point, away from Γ, VASP relaxed 16 defect structures with PBEsol, and then, with r²SCAN, the best at each charge that the defect held. A relaxation stops, often at its first step in the second functional, once it is predicted to gain under 4 meV more in the first or 8 meV in the second, and that gain is counted. One that runs out of steps may have up to 50 meV left. The size correction (after Kumagai and Oba) uses a static permittivity of 7.1 to 13.7 by axis.", "An electron that might trap itself beside it wasn't sought.", "The remaining notes are on the crystal's structure and ground state.", "The gap in r²SCAN is typically 20 to 30% too narrow, by our tests."], "caution": "Some of these results are doubtful; see the notes after them.", "structure": {"cell": {"a": 11.246, "b": 6.483, "c": 4.83}, "sites": [["Ca", "8b", 0.1601, 0.1772, 0], ["Zn", "4a", 0, 0.3382, 0.4701], ["O", "4a", 0, 0.3683, 0.051], ["O", "8b", 0.1536, 0.1766, 0.5095]], "relaxed_in": "r²SCAN", "starting_structure": "a calculated one from the Alexandria database"}, "values": {"stable_charges": null, "transition_levels": null}, "ground_state": {"method": "r²SCAN", "program": "our DFT code", "energy_above_hull_meV_per_atom": 100, "magnetic_order": "none"}, "notes_on_the_results": {"notes": ["VASP then ran HSE06 on two of the defect's structures and on the perfect cell, with the atoms held. Those are the states that were stable in r²SCAN or might become so, and the hybrid hasn't tested any other charge. The valence-band top is the perfect cell's highest level, moved by r²SCAN's step from its k-point to the true top, and the gap of 4.1 eV is HSE06's by our DFT code.", "Its levels in HSE06 aren't settled, since the study in r²SCAN, with self-interaction taken out, traps a hole on it, and the hybrid binds it less than that study does, and by under 0.6 eV if at all, on a structure from that study.", "Counting from the valence-band top, the study from r²SCAN's energies, in the same gap, has (+1/0) at 0.51 eV. That study's energy at a charge of +1 isn't plain r²SCAN's, whose self-interaction tends to spread a carrier. The trapped hole's energy is taken from its orbital, as calculated in the same structure without that carrier. Not all of that study's levels are settled.", "These further numbers aren't settled. By HSE06's own states, at +1 and 0, (+1/0) lies 0.04 eV above the valence-band top. The energy of so spread a hole depends on the cell. At its one k-point, the perfect crystal's highest filled level lies 0.00 eV below the valence-band top, and the hole gains up to 0.12 eV by exchange with itself.", "Another form of this crystal is 2 meV per atom lower, so this one may be unstable to a distortion that this supercell can't hold."], "on_the_method": {"known_error": "This sort of defect wasn't checked systematically, but donors' levels deeper than 0.1 eV were 0.3 eV from measured ones on average, and anion vacancies' 0.5 eV."}}, "run_times": {"this_property": ["Our DFT code, r²SCAN single point (12 atoms, 48 k-points): 9 s on 4 vCPUs (AMD EPYC).", "Our DFT code, HSE06 single point with band energies (12 atoms, 48 k-points, bands at 1 k-point): 50 s on 16 vCPUs (AMD EPYC).", "Our DFT code, r²SCAN single point with band energies (12 atoms, 150 k-points, bands at 4 k-points): 14 s on 4 vCPUs (AMD EPYC).", "Our DFT code, r²SCAN DFPT Γ-point phonons, permittivity and Born charges with their ground state (12 atoms, 48 k-points, further k-points of its own for the field's response): 32 s on 16 vCPUs (AMD EPYC).", "pydefect, finite-size charge corrections, 18 runs: 2 to 5 s each on 4 vCPUs (AMD EPYC), summing to 47 s.", "Its runs, timed or not, include those on the perfect crystal, and the semilocal search for the defect's structures."]}}